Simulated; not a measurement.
{"formula": "LaScO3", "space_group": "Pnma", "property": "vacancy", "of": {"defect": "O vacancy", "site": ["O", "4c", 0.4678, 0.25, 0.5979], "charge": 0}, "method": {"name": "r²SCAN supercell, relaxed in a fixed cell", "program": "dft", "known_error": "In 25 pure metals the vacancy's energy was 0.3 eV from the measured one on average and up to 1.1 eV off, and O's in twelve oxides 0.8 eV and up to 1.9; no alloy or metallic compound was checked, and of magnetic compounds only two oxides, whose O vacancies were 0.3 and 0.9 eV too high."}, "notes": ["It is in a supercell of 80 atoms that repeats every 11.4 Å.", "In the compound the chemical potential of O is at most its element's, and wherever it is lower, the vacancy costs less by as much.", "Only the neutral defect was calculated, though in a crystal with a gap a charged one may cost less.", "An element's sites are numbered in the order in which the structure lists them.", "The remaining notes are on the crystal's structure and ground state.", "The gap in r²SCAN is typically 20 to 30% too narrow, by our tests."], "structure": {"cell": {"a": 5.795, "b": 8.097, "c": 5.678}, "sites": [["La", "4c", 0.0439, 0.25, 0.4891], ["Sc", "4a", 0, 0, 0], ["O", "4c", 0.4678, 0.25, 0.5979], ["O", "8d", 0.2041, 0.5521, 0.7042]], "relaxed_in": "r²SCAN", "starting_structure": "a measured one from the Crystallography Open Database"}, "values": {"formation_energy_with_its_atom_put_in_its_element_eV": 6.89, "the_same_with_no_atom_moved_eV": 6.96, "element_as": "O₂ molecules", "change_of_net_moment_muB": 0.0}, "ground_state": {"method": "r²SCAN", "program": "dft", "energy_above_hull_meV_per_atom": 0, "magnetic_order": "none"}, "notes_on_the_results": {"notes": ["Of the sites that DFT relaxed, the cheapest is O1.", "Relaxing moves the nearest atoms: 2 Sc by 0.04 Å outwards on average; 1 La by 0.04 Å outwards.", "The crystal's gap in r²SCAN is 4.50 eV, and the vacancy leaves 2.0 electrons in it, about 3.2 eV above the valence band.", "A learned potential (PET-OMat) gave DFT its first guesses, and found no other low minimum by pushing the atoms around this vacancy. Also relaxed: O2, 0.01 eV higher (its largest move is La's 0.07 Å and its highest filled level lies about 3.2 eV above the valence band)."]}, "run_times": {"this_property": ["The learned potential PET-OMat, relaxations of a supercell with a vacancy (79 atoms, 2 defect positions): 34 s on 16 vCPUs (AMD EPYC).", "r²SCAN relaxation in a fixed cell, 3 runs (8 k-points): from 62 s (80 atoms, 3 steps) to 5.2 min (79 atoms, 6 steps) on 16 vCPUs (AMD EPYC), summing to 8.1 min.", "r²SCAN single point, 8 runs (79 atoms): from 30 s (16 k-points) to 1.8 min (8 k-points, spin-polarised) on 16 vCPUs (AMD EPYC), summing to 9.0 min.", "r²SCAN single point, 2 runs (20 atoms): 5 s (32 k-points) and 7 s (64 k-points) on 4 vCPUs (AMD EPYC).", "Together these used 4.7 vCPU-hours.", "Its runs, timed or not, include those on the perfect crystal, but not any shared ones behind its element's energy."]}}